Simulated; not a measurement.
{"formula": "La4CuTe3", "space_group": "Cmmm", "property": "electric field gradients and quadrupole couplings", "method": {"name": "r²SCAN+rVV10", "program": "dft", "known_error": "In our tests on 74 crystals, none a known magnet or with a U, 83 quadrupole couplings lay typically 10% from the measured ones, but small ones can be far off, and in four salts with nearly degenerate d orbitals Fe's Mössbauer splittings were mostly 1.6 to 3 times too large."}, "notes": ["The gradients are for atoms at rest. Vzz is the tensor's principal value of largest size. A coupling is the size of eQVzz/h, for the isotope's tabulated quadrupole moment Q (Stone, IAEA, INDC(NDS)-0833, 2021). A site's number counts its element's sites in the structure's order.", "Spin–orbit coupling is left out, which can move the gradients at and beside Te. In our tests it moved some heavy elements' by next to nothing, and Bi's in Bi₂Se₃ by over half.", "The gradients are those of the magnetic state, whose order, uneven filling of the orbitals or slight distortion can give a site a gradient or an asymmetry that the structure's symmetry forbids. Where it makes a site's atoms differ, the largest is given. An NQR line leaves out the hyperfine field of that order, which would split it."], "caution": "Some of these results are doubtful; see the notes after them.", "values": {"sites": {"La1": {"Vzz_1e21_V_per_m2": 3.28, "asymmetry": 0.28, "isotope": "139La", "quadrupole_coupling_size_MHz": 16.3, "highest_NQR_line_MHz": 3.47}, "La2": {"Vzz_1e21_V_per_m2": -1.54, "asymmetry": 0.65, "isotope": "139La", "quadrupole_coupling_size_MHz": 7.69, "highest_NQR_line_MHz": 1.57}, "Cu": {"Vzz_1e21_V_per_m2": -3.61, "asymmetry": 0.67, "Vzz_axis": "along b (towards a neighbouring La)", "isotope": "63Cu", "quadrupole_coupling_size_MHz": 19.2, "highest_NQR_line_MHz": 10.3}, "Te1": {"Vzz_1e21_V_per_m2": -1.45, "asymmetry": 0.8}, "Te2": {"Vzz_1e21_V_per_m2": 1.23, "asymmetry": 0.83}}}, "structure": {"cell": {"a": 9.204, "b": 12.812, "c": 4.405}, "sites": [["La", "4g", 0.2711, 0, 0], ["La", "4j", 0, 0.2566, 0.5], ["Cu", "2c", 0.5, 0, 0.5], ["Te", "2d", 0, 0, 0.5], ["Te", "4e", 0.25, 0.25, 0]], "relaxed_in": "r²SCAN+rVV10", "starting_structure": "a guess, made by putting other elements into a known structure and scaling its cell"}, "ground_state": {"method": "r²SCAN+rVV10", "program": "dft", "energy_above_hull_meV_per_atom": 53, "magnetic_order": "ferromagnetic", "kind_of_order_is_decided_in_this_method": false}, "notes_on_the_results": {"notes": ["By Löwdin's projections, Cu's d orbitals hold 9.69 electrons, and dxy + dx²−y² − (dxz + dyz)/2 − dz² is −0.01, with z along the axis of Vzz. These counts move charge from anions to cations, so they compare only between sites with like neighbours, and to about 0.03 electron. A positive imbalance makes Vzz more positive, but uneven p orbitals, which aren't counted, often outweigh it.", "At La1, La2, Te1 and Te2, a coarser mesh of k-points may change the gradient by up to a quarter, or by 0.04 × 10²¹ V/m² where it is small.", "Where the asymmetry is near 1, Vzz's sign and axis say little.", "The remaining notes are on the crystal's structure and ground state.", "The magnetic order is undecided, since the lowest states are too close to rank with confidence. DFT often gives a metal weak moments that the real one lacks, so this one's may not be real."]}, "run_times": {"this_property": ["r²SCAN+rVV10 single point with electric field gradients, 2 runs (8 atoms, spin-polarised): 74 s (768 k-points) and 2.4 min (1,620 k-points) on 16 vCPUs (AMD EPYC).", "r²SCAN+rVV10 single point (8 atoms, 336 k-points, spin-polarised): 44 s on 16 vCPUs (AMD EPYC).", "Together these used 70 vCPU-minutes."]}}